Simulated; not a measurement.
{"formula": "BiCdO2Cl", "space_group": "P2_1/m", "property": "refractive index and optical absorption", "method": {"name": "r²SCAN+rVV10 by independent particles, moved to HSE06's gap, without excitons, local fields, phonons or spin–orbit coupling", "program": "dft", "known_error": "In our tests on 54 crystals with direct gaps over 1.2 eV, it missed the refractive index measured below the gap by 3% on average, while Abbe numbers were about a quarter too high, and absorption near the edge was often only half the measured."}, "notes": ["If p, d or f levels of Bi form a band edge, spin–orbit coupling mixes them, which can brighten a weak or forbidden transition, though not one that parity forbids, and can shrink the spread between polarisations.", "Coordinates of k are in the reciprocal axes of the conventional cell.", "The remaining notes are on the crystal's structure and ground state.", "Without spin–orbit coupling, a wide gap in r²SCAN+rVV10 of an oxide of Bi is typically within about 10% of the measured edge of absorption."], "caution": "Some of these results are doubtful; see the notes after them.", "structure": {"cell": {"a": 6.035, "b": 4.132, "c": 7.586, "beta": 101.66}, "sites": [["Bi", "2e", 0.193, 0.25, 0.406], ["Cd", "2e", 0.1616, 0.25, 0.9083], ["O", "2e", 0.956, 0.25, 0.5921], ["O", "2e", 0.9876, 0.25, 0.1467], ["Cl", "2e", 0.5448, 0.25, 0.8171]], "relaxed_in": "r²SCAN+rVV10", "starting_structure": "a measured one from the Crystallography Open Database"}, "values": {"refractive_index_at_long_wavelengths": 2.09, "electronic_permittivity": 4.39, "refractive_index_at_589_nm": 2.16, "refractive_index_at_589_nm_by_polarisation": {"at 23° from a": 2.11, "along b": 2.17, "at 11° from c": 2.19}, "birefringence_at_long_wavelengths": 0.069, "birefringence_at_589_nm": 0.075, "abbe_number": 24, "onset_of_direct_absorption_at_1_per_μm_eV": 4.35, "onset_above_band_gap_eV": 0.18, "onset_of_direct_absorption_at_10_per_μm_eV": 4.82, "direct_absorption_at_589_nm_per_μm": 0, "efficiency_of_an_ideal_solar_cell_0.5_μm_thick_by_direct_absorption_percent": 0.0}, "ground_state": {"method": "r²SCAN+rVV10", "program": "dft", "energy_above_hull_meV_per_atom": 0, "magnetic_order": "none"}, "notes_on_the_results": {"notes": ["Every transition is moved up by 0.72 eV, which makes the least direct gap 4.29 eV, as in HSE06. The band gap in HSE06 is 4.17 eV, and without phonons nothing is absorbed between the two.", "The transition across r²SCAN+rVV10's least direct gap, at the zone-boundary point k = (0, 0, 0.5), is forbidden or nearly so: its Kane energy 2|p|²/m is under 0.01 eV. The first transition at that point whose mean Kane energy is 1 eV or more lies 0.21 eV higher.", "Some polarisation reaches 1 per μm at 4.32 eV, and at 4.71 eV all of them do, a spread of 0.39 eV. The first polarisation lies at 39° from c and the last along b, 90° apart.", "Up to 11 eV, the mean ε₂, smoothed, has a peak of 5.7 at 7.2 eV.", "Spin–orbit coupling, which is left out, narrows the least direct gap by 0.10 eV, and may move the onsets by as much.", "The onsets share the error of HSE06's gap. In our tests on crystals other than halides to which it gave 4 to 6 eV, HSE06 missed 14 measured band gaps by 0.4 eV on average, nearly always too narrow, and 28 edges of absorption by as much, either way."]}, "run_times": {"this_property": ["HSE06 single point with band energies (10 atoms, 45 k-points, bands at 11 k-points): 19 s on 16 vCPUs (AMD EPYC).", "r²SCAN+rVV10 single point with independent-particle optics, 2 runs (10 atoms, 96 k-points): 21 s (1 k-point for the optics, 21 empty bands) and 3.0 min (37 empty bands) on 4 vCPUs (Intel Xeon).", "Together these used 19 vCPU-minutes."]}}